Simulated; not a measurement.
{"formula": "V5MoAl2", "space_group": "P-4m2", "property": "relaxed structure and formation energy", "method": {"name": "r²SCAN", "program": "dft", "known_error": "On magnetic metals in our tests, it missed measured formation enthalpies by 0.08 eV per atom and volumes by 2% on average. Its competing phases and elements may have used any of our builds. Put on one zero, their energies agreed within 0.13 meV per atom in nine of ten, but about one magnetic run in fifty ended in another state."}, "notes": ["A learned potential took the relaxation's first steps, and DFT finished it. No distortion of lower symmetry was looked for, except any that an order of spins or orbitals brings, so the crystal may be unstable against one.", "The hull is built from a list of measured and predicted phases of these elements, in the same method. Most of those were relaxed by a learned potential and then loosely by DFT, which in a few left the potential's cell as it was.", "In our tests the cohesive energies of 22 transition metals missed by 0.4 eV per atom on average, and a compound carries its elements' errors in proportion.", "The states at the Fermi level are averaged over about 0.1 eV.", "A label such as V1 counts that element's sites, in the structure's order.", "The formation energy is relative to bcc V, bcc Mo and fcc Al.", "Our list of phases has no other structure of this formula, so none was compared.", "r²SCAN can give a metal moments that are too large, or that the real one lacks, and can choose the wrong order."], "caution": "Some of these results are doubtful; see the notes after them.", "structure": {"cell": {"a": 4.817, "c": 4.808}, "sites": [["V", "1a", 0, 0, 0], ["V", "4k", 0.2535, 0.5, 0.2538], ["Mo", "1d", 0, 0, 0.5], ["Al", "2g", 0, 0.5, 0.7535]], "relaxed_in": "r²SCAN", "before_relaxation": {"source": "a calculated one from the Open Quantum Materials Database", "space_group": "P-4m2", "cell": {"a": 4.855, "c": 4.76}, "sites": [["V", "1a", 0, 0, 0], ["V", "4k", 0.265, 0.5, 0.253], ["Mo", "1d", 0, 0, 0.5], ["Al", "2g", 0, 0.5, 0.7537]]}}, "values": {"formation_energy_eV_per_atom": -0.201, "energy_above_hull_meV_per_atom": 75, "cohesive_energy_eV_per_atom": 4.72, "band_gap_eV": 0.0, "states_at_fermi_level_per_eV_per_atom": 0.9, "unenhanced_sommerfeld_coefficient_mJ_per_K2_per_mol_of_atoms": 2.12, "density_g_per_cm3": 6.02, "volume_Å3_per_atom": 13.95, "magnetic_order": "ferromagnetic", "kind_of_order_is_decided_in_this_method": false, "net_moment_μB_per_formula_unit": 2.74, "dimensions_of_bonding": 3, "is_polar": false, "nearest_neighbours_Å": {"V–V": 2.37, "V–Mo": 2.4, "V–Al": 2.68}, "neighbours": {"V1": "2 Mo at 2.40 Å (180° apart), 4 Al at 2.68 Å and 8 V at 2.96 Å", "V2": "8 V (2 at 2.37 to 2.44 and 6 at 2.90 to 2.96 Å), 4 Al (2 at 2.69 and 2 at 2.70 Å) and 2 Mo at 2.95 Å", "Mo": "10 V (2 at 2.40 and 8 at 2.95 Å, the nearest two 180° apart) and 4 Al at 2.70 Å", "Al": "10 V (2 at 2.68, 4 at 2.69 and 4 at 2.70 Å) and 2 Mo at 2.70 Å [icosahedron]"}, "lowest_mixture_of_other_formulas": [{"formula": "V3Al", "space_group": "Fm-3m", "share_of_atoms": 0.75, "formation_energy_eV_per_atom": -0.278, "structure_is_from": "our own calculations"}, {"formula": "VMo2Al", "space_group": "Ama2", "share_of_atoms": 0.25, "formation_energy_eV_per_atom": -0.269, "structure_is_from": "OQMD"}], "energy_above_that_mixture_meV_per_atom": 75}, "notes_on_the_results": {"notes": ["The relaxed crystal is itself among the listed phases, one from OQMD.", "The magnetic order is undecided, since the lowest states are too close to rank with confidence."]}, "run_times": {"relaxation_and_ground_state": ["The learned potential PET-OMat, first guess at the structure, which DFT may not use (8 atoms): 11 s on 4 vCPUs (Intel Xeon).", "r²SCAN single point, 9 runs: from 7 s (8 atoms, 392 k-points, light settings) to 53 s (16 atoms, 196 k-points, spin-polarised, light settings) on 4 vCPUs (AMD EPYC), summing to 3.2 min.", "r²SCAN single point, 2 runs (spin-polarised, light settings): 13 s (8 atoms, 392 k-points) and 26 s (16 atoms, 192 k-points) on 16 vCPUs (AMD EPYC).", "r²SCAN relaxation (8 atoms, 320 k-points, spin-polarised, 6 steps): 20 s on 16 vCPUs (AMD EPYC).", "r²SCAN relaxation (8 atoms, 320 k-points, 7 steps): 24 s on 4 vCPUs (AMD EPYC).", "r²SCAN single point, 6 runs (16 atoms, spin-polarised, light settings): from 24 s (192 k-points) to 79 s (196 k-points) on 16 vCPUs (AMD EPYC), summing to 5.4 min.", "r²SCAN single point (16 atoms, 196 k-points, spin-polarised, light settings): 71 s on 4 vCPUs (AMD EPYC).", "r²SCAN relaxation, 2 runs (16 atoms, 160 k-points, spin-polarised, 10 steps): 2.8 to 3.0 min each on 16 vCPUs (AMD EPYC).", "r²SCAN single point with band energies (8 atoms, 768 k-points, bands at 193 k-points, spin-polarised): 19 s on 16 vCPUs (AMD EPYC).", "Together these used 3.7 vCPU-hours."]}}